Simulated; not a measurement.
{"property": "adsorption energy", "adsorbate": "SnMe4", "adsorbate_name": "tetramethyltin", "adsorbate_formula": "C4H12Sn", "surface": "α-cristobalite SiO₂(101) with 4.9 single silanols per nm²", "series": ["Adsorption of compounds of Sn on α-cristobalite SiO₂(101) with 4.9 single silanols per nm², changing the ligands", "Adsorption of the compounds MMe4 on α-cristobalite SiO₂(101) with 4.9 single silanols per nm², changing the central atom M", "Adsorption of SnMe4 on the metals, nitrides and oxides that meet in selective deposition, changing the surface"], "definition": "The energy of the slab with one adsorbate, less those of the relaxed clean slab and the free adsorbate, so that a negative one means binding. It has no zero-point, thermal or spin–orbit term.", "method": "Plane-wave PAW DFT, with a dipole correction and Gaussian smearing of 0.01 eV, extrapolated to none. r²SCAN+rVV10 relaxed the slabs at a cutoff of 570 eV with the Γ point. rev-vdW-DF2, RPBE-D3, HSE06-D3 and ωB97M-V are self-consistent single points on those structures, at 510 eV (570 for ωB97M-V). D3 is the dftd3 library's, with zero damping for RPBE and Becke–Johnson damping for HSE06. The free adsorbate is in a box, at Γ, relaxed from a conformer that the learned potential OrbMol chose. The DFT code's cutoffs are the middle of a smooth edge, and its single points have its search for lower electronic states. The slab's runs have no spin, and that with the adsorbate was tested for a magnetic state.", "slab": "The slab was cut from the bulk crystal, with two sheets of tetrahedra. Its lowest layers are held at the bulk's places, and their cut bonds are capped with H. Its top was annealed with the learned potential PET-MAD-S 1.6, and r²SCAN+rVV10 then chose among several forms. Its cell has 64 O, 32 Si and 16 H, and one adsorbate on one side, which is 0.61 per nm².", "search": "The learned potential PET-MAD with D3 and another learned potential proposed poses from 240 starts and 48 further moves. DFT took a few steps in 10 trials, and went on to relax 4. The search was for the whole molecule, and didn't look for its reactions, whose products may lie much lower. Starts were put in contact, so a barrier may lie between the gas and a structure here.", "known_errors": "Against 14 measured energies of small molecules on hydroxylated silica, r²SCAN+rVV10 failed our check. It missed them by 0.51 eV on average (95% of their mean), mostly binding too strongly, and changes between like cases by 0.30 eV (326%). The other methods' errors in the energies were 83% in rev-vdW-DF2, 78% in RPBE-D3, 101% in HSE06-D3 and 93% in ωB97M-V. All but one of those cases set a powder against the best site of a small patch of glass, which has deep hollows and strained Si. They leave out additions across a Si–O bond, by a rule made after the first results. On quartz, the one crystal, r²SCAN+rVV10's error was 5%. None of those adsorbates had Sn. In 76 adsorptions of molecules on silicon and, less often, its oxide and nitride, mostly weak ones, the mean differences from our values corrected to CCSD(T) were 8% (0.05 eV) for r²SCAN+rVV10, 10% for rev-vdW-DF2, 12% for ωB97M-V, 15% for RPBE-D3 and 17% for HSE06-D3. In 70 random cases, two searches that were at least as thorough as this one differed by over 0.05 eV in five (by up to 1.2 eV, or about 50%), and in a sixth only one of them found a minimum with the molecule whole. So a lower structure is missed in a few per cent or more. In 25 cases, 1.3 to 2 times the area moved the energy by 0.02 eV on average (1%), and 0.19 at most. In 27 cases on nine crystalline faces, a slab half as thick again moved it by 0.01 eV on average (1%) and 0.08 at most, but on rutile TiO₂(110) the thickness moved it by up to 0.3 eV (12%).", "adsorption_energy_eV": {"r²SCAN+rVV10": -0.5, "rev-vdW-DF2": -0.41, "RPBE-D3": -0.47, "HSE06-D3": -0.56, "ωB97M-V": -0.51}, "agreement": "The 5 functionals agree on the sign. They span 0.15 eV, or 30% of r²SCAN+rVV10's value.", "log10_of_the_desorption_rate_per_s": {"about": "Only an estimate, which takes the binding energy for the barrier. Its prefactor of 1e16 per second is assumed, and could be off by two or three powers of ten. Each 0.1 eV of error in the energy is about another, and r²SCAN+rVV10 mostly binds too strongly, so the true rate is probably higher, and may lie outside the range. A reaction may come first.", "150 °C": {"r²SCAN+rVV10": 10, "range_over_the_functionals": [9, 11]}, "300 °C": {"r²SCAN+rVV10": 12, "range_over_the_functionals": [11, 12]}}, "in_r²SCAN+rVV10": {"geometry": {"about": "A bond here is a distance within 0.4 Å of the sum of two covalent radii, or 0.3 Å with H.", "binding": "No atom of it is within bonding distance of the surface, and it has no ordinary hydrogen bond.", "pair_that_comes_nearest_to_a_bond_ang": {"adsorbate C to surface H": 2.32}, "height_of_its_lowest_C_over_the_outermost_O_ang": 1.21, "its_most_changed_bonds_free_and_adsorbed_ang": {"Sn–C": [[2.154, 2.166], [2.154, 2.158], [2.154, 2.151], [2.154, 2.155]]}, "largest_move_in_the_slab_but_for_H_ang": {"O": 0.25}, "shortest_distance_to_its_periodic_images_ang": 7.61}, "parts_of_the_energy_eV": {"straining_the_slab": 0.05, "straining_the_adsorbate": 0.03, "joining_the_two_in_those_shapes": -0.58}, "rVV10's_term_within_the_whole_eV": -0.3, "bader_charges_e": {"net_on_the_adsorbate's_atoms": 0.03}, "dipole_of_the_free_adsorbate_debye": 0.0, "shift_of_the_vacuum_level_on_adsorption_eV": -0.13, "structure": {"about": "In Å, from the slab's nearest atom, with z along the outward normal.", "cell_ang": [[12.857, 0.0, 0.0], [-2.052, 12.692, 0.0], [0.0, 0.0, 29.0]], "adsorbate": ["Sn 1.70 -3.58 2.08", "C 0.78 -3.88 4.01", "H 0.97 -3.03 4.66", "H 1.18 -4.78 4.48", "H -0.30 -3.99 3.90", "C 0.83 -1.80 1.21", "H -0.24 -1.95 1.06", "H 1.32 -1.63 0.25", "H 1.00 -0.94 1.87", "C 3.83 -3.34 2.34", "H 4.13 -2.32 2.11", "H 4.11 -3.55 3.37", "H 4.36 -4.03 1.68", "C 1.25 -5.28 0.83", "H 1.60 -5.11 -0.19", "H 1.73 -6.17 1.23", "H 0.17 -5.43 0.81"], "nearest_atoms_of_the_slab": ["H 0.00 0.00 0.00", "H 4.45 -2.64 -0.37", "H 3.32 -0.23 -0.31", "H -1.97 -6.52 -0.26", "O 3.55 -2.61 -0.74", "O 0.43 -1.54 -2.25", "O 1.81 -3.69 -2.43", "O -2.32 -5.63 -0.39", "O 3.03 -7.05 -1.71", "O -0.27 0.56 -0.74", "O -0.71 -3.90 -1.72", "O 0.44 -7.21 -2.16", "O 1.43 -8.81 -0.39", "O 3.30 0.73 -0.34", "Si 3.36 -3.32 -2.20", "Si -0.42 -0.16 -2.19", "O 4.18 -4.70 -2.28", "Si 1.77 -8.07 -1.80", "Si 0.33 -3.10 -2.66", "Si -1.98 -4.91 -1.81", "H 7.12 -3.36 -0.26", "O 6.79 -2.46 -0.40", "Si 4.07 -6.27 -2.66", "H 1.82 -9.68 -0.25"]}}, "orbital_levels_from_the_vacuum_eV": {"about": "A thin slab's edges differ from a thick crystal's, and may be those of either face. An empty level within 1.2 eV of the vacuum is left out.", "r²SCAN+rVV10": {"clean_slab_over_the_whole_zone": {"highest_filled": -8.31, "lowest_empty": -1.59}, "free_adsorbate": {"highest_filled": -6.68}, "with_the_adsorbate_on_the_mesh": {"highest_filled": -6.72, "lowest_empty": -1.48, "shares_of_those_on_the_adsorbate": [0.99, 0.11]}}, "HSE06": {"clean_slab_over_the_whole_zone": {"highest_filled": -9.17, "lowest_empty": -1.4}, "free_adsorbate": {"highest_filled": -7.26}, "with_the_adsorbate_on_the_mesh": {"highest_filled": -7.27, "lowest_empty": -1.3, "shares_of_those_on_the_adsorbate": [0.99, 0.18]}}}, "runs_below": "They are those on the slab with its adsorbate, and any that ran out of memory. The references' had like inputs, and are left out with their warnings. The first steps were stopped after six on purpose, which the DFT code can call a failure.", "run_times": ["relaxations with a learned potential, and not DFT (129 atoms): 38 s on one shared H100.", "search for poses with the learned potential PET-MAD-S 1.6.0 and D3 (129 atoms): 1,217 s on 16 vCPUs (Intel Xeon).", "r²SCAN+rVV10 first steps from several poses in the DFT code, 3 runs (129 atoms): 154 to 345 s each on 8 vCPUs (AMD EPYC).", "r²SCAN+rVV10 relaxation, 4 runs (129 atoms): 41 to 315 s each on 8 vCPUs (AMD EPYC).", "r²SCAN+rVV10 single point, 2 runs (129 atoms): 136 to 241 s each on 8 vCPUs (AMD EPYC).", "rev-vdW-DF2 and RPBE single points (129 atoms): 46 s on 8 vCPUs (AMD EPYC).", "HSE06 single point (129 atoms): 14 s on one H200.", "ωB97M-V single point (129 atoms): 26 s on one H200."]}